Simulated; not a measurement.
{"formula": "Ba2Pd2Sn", "space_group": "Immm", "property": "electric field gradients and quadrupole couplings", "method": {"name": "r²SCAN", "program": "our DFT code", "known_error": "In our tests on 74 crystals, 83 quadrupole couplings of various elements lay typically 10% from the measured ones, and within 25% four times in five, though small ones can be far off."}, "notes": ["The gradients are for atoms at rest. Vzz is the tensor's principal value of largest size. A coupling is the size of eQVzz/h, for the isotope's tabulated quadrupole moment Q (Stone, IAEA, INDC(NDS)-0833, 2021).", "Spin–orbit coupling is left out, which can move the gradients at and beside Sn. In our tests it moved some heavy elements' by next to nothing, and Bi's in Bi₂Se₃ by over half.", "The gradient at Pd is what is left of large parts that cancel. In our repeats of gradients over 0.3 × 10²¹ V/m² that passed our other checks, our DFT code's and VASP's sizes differed by over a quarter at 3 of 36 sites of Pd and 12 of 55 of Pt."], "caution": "Some of these results are doubtful; see the notes after them.", "structure": {"cell": {"a": 4.68, "b": 6.017, "c": 9.995}, "sites": [["Ba", "4i", 0, 0, 0.3007], ["Pd", "4g", 0, 0.2551, 0], ["Sn", "2b", 0, 0.5, 0.5]], "relaxed_in": "r²SCAN", "starting_structure": "a calculated one from the Alexandria database"}, "values": {"sites": {"Ba": {"Vzz_1e21_V_per_m2": -9.81, "asymmetry": 0.59, "Vzz_axis": "along c", "isotope": "137Ba", "quadrupole_coupling_size_MHz": 56.0, "highest_NQR_line_MHz": 29.6}, "Pd": {"Vzz_1e21_V_per_m2": 9.94, "asymmetry": 0.36, "isotope": "105Pd", "quadrupole_coupling_size_MHz": 159, "highest_NQR_line_MHz": 46.5}, "Sn": {"Vzz_1e21_V_per_m2": -9.04, "asymmetry": 0.24}}}, "ground_state": {"method": "r²SCAN", "program": "our DFT code", "energy_above_hull_meV_per_atom": 56, "magnetic_order": "none"}, "notes_on_the_results": {"notes": ["At Pd and Sn, a coarser mesh of k-points may change the gradient by up to a quarter, or by 0.04 × 10²¹ V/m² where it is small.", "The remaining notes are on the crystal's structure and ground state.", "The crystal lies 56 meV per atom above another structure of this formula, one built by analogy with a form of Sr₂Pd₂Al, in space group Fdd2."]}, "run_times": {"this_property": ["Our DFT code, r²SCAN single point with electric field gradients (5 atoms, 3,240 k-points): 15 s on 16 vCPUs (Intel Xeon).", "Our DFT code, r²SCAN single point with electric field gradients (5 atoms, 1,536 k-points): 21 s on 4 vCPUs (AMD EPYC).", "Together these used 5.4 vCPU-minutes."]}}